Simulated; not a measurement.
{"property": "capture of carriers at a defect's level", "host": "wurtzite GaN", "formula": "GaN", "space_group": "P6_3mc", "defect": "Fe on a site of Ga next to a vacancy of N", "symbol": "Fe_Ga–v_N", "level": "(+3/+2)", "method": "Every value is calculated by DFT, and not measured, in our plane-wave PAW DFT code. Each is under its method's name: the screened hybrid HSE06; DD-r²SCAN, which is r²SCAN with a share of 1/ε∞ = 0.184 of unscreened exact exchange; the middle-range hybrid HISS; or plain r²SCAN, whose gap is too narrow. The cell has 156 sites, on r²SCAN's lattice, with one mean-value k-point and smooth cutoffs centred on 480 eV (HSE06 and HISS) and 510 eV (DD-r²SCAN and r²SCAN). Each charge's start came from a search of many sites, shapes and spins in r²SCAN and HSE06, on an earlier build. HSE06 relaxed those starts. To find two states that a downhill path joins, one charge's structure is then given the other charge and relaxed. Each method relaxed both states at those spins, and followed each along the line through the minima, with closed shells kept unpolarised. Lower electronic states were searched for at both minima's structures, and not at the other points. The points take a looser SCF tolerance than the default, which moved a test's energy by under 0.2 meV. Where the carrier leaves its orbital on the defect, the difference of the two curves is extended as a straight line. Levels have Kumagai and Oba's correction (Phys. Rev. B 89, 195205), and count from that method's own band edges. The ions beyond the cell are added, as a second vibration that a point charge displaces, to the relaxation energies, Huang–Rhys factors, light, barriers and cross-sections. Cross-sections follow Alkauskas, Yan and Van de Walle (Phys. Rev. B 90, 075202), on each method's anharmonic curves. All take HSE06's electron–phonon coupling with the bands within 26 meV of the edge, uncorrected for the cell's charge, and a point charge's Sommerfeld factor at HSE06's harmonic mean mass. That analysis is by our own code. There is no spin–orbit coupling, dispersion term, vibrational entropy or narrowing of the gap by vibrations.", "lab_check": {"result": "This kind missed most of the marks that were set before it was compared with measurements. Only its levels passed. The figures are HSE06's, mostly for Si, Ge and GaN, and no gate oxide or silicon nitride was checked.", "levels": "Passed in HSE06 and DD-r²SCAN, and missed in the other two. 55 of 57 were found, and missed by 0.13 eV on average (10% of the gap), and by up to 0.67. DD-r²SCAN's missed by 0.13, HISS's by 0.18 and r²SCAN's by 0.28. Differences within a host missed by 0.14 eV, which is 90% of their mean size, though those over 0.2 eV had the right sign in 93% of pairs. The only three in oxides (Ga₂O₃ and ZnO) were all about 0.4 eV too shallow (34 to 71% of their depth). HSE06's gaps of GaN and AlN are 8% too narrow, and the other hybrids' 5 to 16% too wide. Oxides' gaps may be further off.", "relaxation_energies": "Missed. 20 were too large by 0.17 eV on average (53% of the measured mean), as an offset and not a factor, and the other hybrids' were larger still. In GaN about 0.07 eV of that comes from how the measured ones are defined. Changes within a host were good to 28%, and those over 0.1 eV had the right sign in 96% of pairs. Ten phonon energies were 37% too low, largely as they leave out the ions beyond the cell.", "light": "Missed. All 16 energies were too low, by 0.45 eV on average (17%; DD-r²SCAN's missed by 12% and HISS's by 11%) and by up to 1.3 in ZnO, though changes over 0.2 eV within a host all had the right sign. Ten widths in GaN were within 11% on average, but their order was unreliable.", "cross_sections": "Missed badly. 30 of 44 got a value. The 16 that release under three times their relaxation energy were off by a median factor of 10, and by up to 10⁵. The other 14 were off by a median factor of about 6,000, and by up to 10¹⁰ or more, nearly all too low, as were all 7 at attractive centres.", "barriers": "Missed. The cross-sections' own had a value for only 11, which missed by 0.02 eV on average, or as much as their size. Of the 16 classical barriers on the curves, 8 were under 0.1 eV, and the rest were 0.12 to 2.3 eV. So a high barrier or a small cross-section here doesn't show that the real capture is slow."}, "known_error": "A random sample, of 69 levels of 25 defects, was repeated in HSE06 in a cell about twice as large, at one k-point. In gaps over 2 eV the levels moved by 0.3% of the gap on average, the relaxation energies by 1.5% of their mean and the barriers by 5% of theirs. In narrower gaps those were 1.3%, 7% and 27%, the last mostly in a few cases. Cross-sections typically moved under twofold, but at worst by over 10⁵ (in Ge). By the later, fuller set of those repeats, about one in nine distances between the minima, and one in seven Huang–Rhys factors, moved by 10% or more. Searching 26 crossings in all coordinates changed their barriers by about 20% of their mean, and lowered 5 by over 0.1 eV. In a small cell, VASP's HSE06 repeated 172 sums of the two relaxation energies to 0.3% of their mean in the wider gaps, and to 0.5% in the narrower. In one more it ended in another electronic state, and was 55% higher. A barrier that rests on an extended curve is rough. Searching 61 defects again, with three times the random moves, found a lower state at 7 of their 183 stable charges (4%).", "definitions": "Q is the mass-weighted distance along the straight line from the higher charge's minimum (x = 0) to the lower's (x = 1). A charge's relaxation energy is its energy at the other's structure above its own minimum. Its phonon energy is from the cell's curvature along Q about that minimum, and its Huang–Rhys factor counts the phonons in its relaxation. A barrier on the curves is the least classical energy at which the two states meet, with the carrier at its band's edge. Tunnelling or a crossing off the line can make a real activation energy far lower, and a repulsive centre's field adds to it. Marcus's is (released − λ)²/4λ, for the mean relaxation energy λ, where the two are within twofold. A capture is inverted if it releases more than the final charge's relaxation energy. Light's energies are vertical ones, between the level and that band's edge. They're given where they lie in the gap and both charges keep the carrier on the defect, and don't show that it glows. A width is at half height, for a Gaussian. It takes one vibration along the line for all those in the cell, and so is narrower than they would give wherever soft and stiff ones both take part. A cross-section is for direct capture by many phonons alone, into one final structure, and is the coefficient over √(3kT/m), with the density-of-states mass. It leaves out capture through excited or hydrogen-like states, other vibrations, Auger capture and light, so a real one can be far larger. The carrier is taken to be in its band, though many oxides trap holes by themselves. A host's atom between the sites, with an empty site beside it, has sometimes just swung aside by about 1 Å, with its bonds whole. A small v is a vacancy.", "notes_with_values_in_HSE06_unless_they_name_another_method": ["Some of these results are doubtful; see the notes after them."], "band_gap_eV": {"HSE06": 3.21, "DD-r²SCAN": 3.69, "HISS": 4.06, "r²SCAN": 2.36}, "level_above_valence_band_eV": {"HSE06": -0.09, "DD-r²SCAN": 0.13, "HISS": 0.08, "r²SCAN": -0.62}, "distance_between_the_minima_u½Å": {"HSE06": 1.82, "DD-r²SCAN": 2.04, "HISS": 1.19, "r²SCAN": 2.47}, "longest_move_of_an_atom_Å": {"HSE06": 0.11, "DD-r²SCAN": 0.12, "HISS": 0.06, "r²SCAN": 0.15}, "part_of_each_relaxation_energy_from_ions_beyond_the_cell_eV": 0.14, "states": [{"charge": 3, "net_spin_μB": 5, "structure_in_HSE06": "One Fe lies 0.30 Å from a 4-fold site of Ga, with 3 N at 1.88 to 1.89 Å. A 4-fold site of N is empty, 2.25 Å from the Fe.", "relaxation_is_a_rough_one_from_an_extended_curve_in": "r²SCAN", "relaxation_energy_eV": {"HSE06": 0.43, "DD-r²SCAN": 0.45, "HISS": 0.48, "r²SCAN": 0.41}, "phonon_energy_meV": {"HSE06": 27, "DD-r²SCAN": 25, "HISS": 45, "r²SCAN": 20}, "Huang_Rhys_factor": {"HSE06": 12.0, "DD-r²SCAN": 14.0, "HISS": 9.0, "r²SCAN": 15.0}}, {"charge": 2, "net_spin_μB": 4, "structure_in_HSE06": "One Fe lies on a 4-fold site of Ga, with 3 N at 1.93 Å. A 4-fold site of N is empty, 2.16 Å from the Fe.", "relaxation_energy_eV": {"HSE06": 0.43, "DD-r²SCAN": 0.44, "HISS": 0.48, "r²SCAN": 0.42}, "phonon_energy_meV": {"HSE06": 27, "DD-r²SCAN": 25, "HISS": 45, "r²SCAN": 20}, "Huang_Rhys_factor": {"HSE06": 12.0, "DD-r²SCAN": 14.0, "HISS": 9.2, "r²SCAN": 15.0}}], "electron_capture": {"reaction": "Fe_Ga–v_N(+3) + e⁻ → Fe_Ga–v_N(+2)", "centre": "attractive", "energy_released_eV": {"HSE06": 3.3, "DD-r²SCAN": 3.56, "HISS": 3.98, "r²SCAN": 2.98}, "barrier_on_the_curves_eV": {"HSE06": "over 2.5", "DD-r²SCAN": "over 2.5", "HISS": "over 2.5", "r²SCAN": "over 2.5"}, "Marcus's_barrier_eV": {"HSE06": "over 2.5", "DD-r²SCAN": "over 2.5", "HISS": "over 2.5", "r²SCAN": "over 2.5"}, "emitted_light_eV": {"HSE06": 2.87, "DD-r²SCAN": 3.12, "HISS": 3.5}, "its_width_at_0_K_eV": {"HSE06": 0.34, "DD-r²SCAN": 0.33, "HISS": 0.4}, "doubts_on_the_cross_section": "In HSE06 the capture releases over three times its relaxation energy, where one vibration gives far too little, and other routes usually take over. An attractive centre often captures much faster through its hydrogen-like states.", "direct_multiphonon_cross_section_at_300_K_cm²": {"HSE06": "under 1e-24", "DD-r²SCAN": "under 1e-24", "HISS": "under 1e-24", "r²SCAN": "under 1e-24"}, "in_HSE06": {"coupling_eV_per_u½Å": 0.062, "coupling_taken_at": "Fe_Ga–v_N(+2)", "Sommerfeld_factor_at_300_K": 22.0}}, "hole_capture": {"reaction": "Fe_Ga–v_N(+2) + h⁺ → Fe_Ga–v_N(+3)", "centre": "repulsive", "energy_released_eV": {"HSE06": -0.09, "DD-r²SCAN": 0.13, "HISS": 0.08, "r²SCAN": -0.62}, "barrier_on_the_curves_eV": {"DD-r²SCAN": 0.06, "HISS": 0.08}, "Marcus's_barrier_eV": {"HSE06": 0.16, "DD-r²SCAN": 0.06, "HISS": 0.08, "r²SCAN": 0.64}, "absorbed_light_that_frees_the_carrier_eV": {"HSE06": 0.34, "DD-r²SCAN": 0.57, "HISS": 0.56}, "doubts_on_the_cross_section": "With the coupling at Fe_Ga–v_N(+2) instead, HSE06 gives 8.4e-21 cm². A point charge overstates the repulsion of so heavy or weakly screened a carrier.", "direct_multiphonon_cross_section_at_300_K_cm²": {"HSE06": 2e-22, "DD-r²SCAN": 3.1e-20, "HISS": 4e-21, "r²SCAN": "under 1e-24"}, "its_range_among_the_hybrids_in_decades": 2.2, "in_HSE06": {"coupling_eV_per_u½Å": 0.018, "coupling_taken_at": "Fe_Ga–v_N(+3)", "Sommerfeld_factor_at_300_K": 7.2e-05, "coefficient_at_300_K_cm³_per_s": 2.1e-15, "cross_section_cm²": {"150 K": "under 1e-24", "450 K": 4e-21}, "its_activation_energy_near_300_K_eV": 0.22}}, "agreement_between_methods": {"the_level_lies": {"outside the gap": "HSE06 and r²SCAN", "in the gap's lower half": "DD-r²SCAN and HISS"}, "the_lower_barrier_on_the_curves_is": {"the hole's": "HSE06, DD-r²SCAN, HISS and r²SCAN"}, "the_electron's_capture_is": {"inverted": "HSE06, DD-r²SCAN, HISS and r²SCAN"}, "the_hole's_capture_is": {"not inverted": "HSE06, DD-r²SCAN, HISS and r²SCAN"}, "range_of_λ_among_the_hybrids_as_percent_of_its_mean": 12}, "atoms_in_HSE06": {"orbital_that_takes_the_carrier": "By Löwdin's projections at x = 0.5 and one k-point, which can make like atoms differ, it has 70% on Fe1 (mostly d), and 3% on the half of the atoms that is furthest from the defect.", "bonds_and_near_distances_that_change_most_Å_from_+3_to_+2": ["Ga1–Fe1 3.783 → 3.616", "Ga2–Fe1 3.783 → 3.618", "Ga3–Fe1 3.833 → 3.669", "N1–Fe1 1.882 → 1.928", "N2–Fe1 1.882 → 1.928", "Fe1–N3 1.891 → 1.931", "Ga6–N3 1.950 → 1.920", "N1–Ga5 1.994 → 1.965", "Ga4–N2 1.993 → 1.964"], "shortest_distances_between_a_vacancy's_neighbours_Å": ["Ga–Fe 3.78 → 3.62 (3.18 in the perfect crystal)", "Ga–Fe 3.78 → 3.62 (3.18 in the perfect crystal)", "Ga–Fe 3.83 → 3.67 (3.18 in the perfect crystal)", "Ga–Ga 3.88 → 3.75 (3.18 in the perfect crystal)", "Ga–Ga 3.94 → 3.79 (3.18 in the perfect crystal)", "Ga–Ga 3.94 → 3.79 (3.18 in the perfect crystal)"], "columns": "atom | place at x = 0, in Å from the defect's middle | move to x = 1, in Å | moments at x = 0 and 1, in μB | Bader charges likewise", "nearest_atoms": ["Fe1 | 0.00 -1.06 0.36 | 0.00 0.09 -0.02 | 4.06 3.67 | 1.52 1.18", "N1 | 1.61 -1.70 -0.37 | 0.02 0.01 -0.01 | 0.19 0.12 | -1.64 -1.68", "N2 | -1.61 -1.70 -0.37 | -0.02 0.01 -0.01 | 0.19 0.12 | -1.64 -1.68", "N3 | 0.00 -0.78 2.23 | 0.00 0.01 0.03 | 0.18 0.12 | -1.64 -1.67", "Ga1 | 1.94 2.18 0.41 | -0.07 -0.06 -0.02 | 0.01 -0.04 | 1.57 1.55", "Ga2 | -1.94 2.18 0.41 | 0.07 -0.06 -0.02 | 0.01 -0.04 | 1.58 1.55", "Ga3 | 0.00 1.06 -2.83 | 0.00 -0.02 0.10 | 0.00 -0.03 | 1.60 1.58", "Ga4 | -1.61 -3.58 0.28 | 0.01 0.04 -0.01 | 0.02 0.01 | 1.69 1.69", "Ga5 | 1.62 -3.58 0.28 | -0.01 0.04 -0.01 | 0.02 0.01 | 1.69 1.69", "Ga6 | 0.00 1.07 2.87 | 0.00 -0.01 0.00 | 0.03 0.01 | 1.71 1.71"]}, "curves_in_HSE06": {"columns": "x | Q in u½Å | the cell's energy in eV above its own minimum, of Fe_Ga–v_N(+3) | of Fe_Ga–v_N(+2). Brackets mark a point that the curve leaves out, as one charge's electrons are changing their state there or before it, and a dash one that wasn't obtained.", "points": ["-3.05 | -5.57 | 2.596 | 4.463", "-2.23 | -4.07 | 1.397 | 2.874", "-1.46 | -2.66 | 0.598 | 1.681", "-0.70 | -1.28 | 0.140 | 0.818", "0.00 | 0.00 | 0.000 | 0.285", "0.25 | 0.46 | 0.018 | 0.161", "0.50 | 0.91 | 0.071 | 0.072", "0.75 | 1.37 | 0.159 | 0.018", "1.00 | 1.82 | 0.282 | 0.000", "1.70 | 3.09 | 0.804 | 0.142", "2.43 | 4.43 | (1.319) | 0.603", "3.17 | 5.78 | – | 1.400", "3.95 | 7.21 | – | 2.591"]}, "host_crystal": {"primitive_cell_Å": ["3.1839 0.0000 0.0000", "-1.5920 2.7574 0.0000", "0.0000 0.0000 5.1846"], "supercell_matrix": [[3, -1, 1], [-2, -3, 2], [1, -2, -2]], "nearest_image_Å": 12.6, "means_over_directions_in_r²SCAN": {"optical_permittivity": 5.43, "static_permittivity": 9.95, "mean_longitudinal_optical_phonon_meV": 91}, "masses_of_one_band_and_valley_in_HSE06": {"electron": {"density_of_states": 0.2, "harmonic_mean": 0.2}, "hole": {"density_of_states": 1.4, "harmonic_mean": 0.51}}}, "notes_on_the_results": {"notes_with_values_in_HSE06_unless_they_name_another_method": ["This Fe_Ga–v_N(+3) lies 0.25 eV above the lowest that was found at that charge, and so is metastable. The level between the two charges' lowest states is at 0.16 eV from the valence band's edge.", "In HSE06 and r²SCAN the level lies outside the gap, so one of the two charges would give up its carrier to a band."]}, "run_times": ["HSE06 relaxation and search for lower electronic states in our DFT code, 4 runs (155 atoms): 29 to 48 s each on one H100.", "HSE06 in our DFT code: both charges' relaxations, the points of both curves, and the searches for lower electronic states (155 atoms): 237 s on one H100.", "HSE06 relaxation of the perfect supercell, and band edges in the primitive cell, in our DFT code (156 atoms): 19 s on one H200.", "HSE06 electron–phonon couplings with the band edges in our DFT code (155 atoms): 167 s on one H100.", "DD-r²SCAN in our DFT code: both charges' relaxations, the points of both curves, and the searches for lower electronic states (155 atoms): 309 s on one H100.", "DD-r²SCAN relaxation of the perfect supercell, and band edges in the primitive cell, in our DFT code (156 atoms): 17 s on one H200.", "HISS in our DFT code: both charges' relaxations, the points of both curves, and the searches for lower electronic states (155 atoms): 371 s on one H100.", "HISS relaxation of the perfect supercell, and band edges in the primitive cell, in our DFT code (156 atoms): 28 s on one H200.", "r²SCAN in our DFT code: both charges' relaxations, the points of both curves, and the searches for lower electronic states (155 atoms): 1,313 s on 32 vCPUs (AMD EPYC 9755).", "r²SCAN relaxation of the perfect supercell, and band edges in the primitive cell, in our DFT code (156 atoms): 12 s on one H200."]}